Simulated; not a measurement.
{"formula": "Ba2Zn(BO3)2", "space_group": "R-3m", "property": "effective masses", "method": {"name": "r²SCAN without spin–orbit coupling or phonons, as the bare bands' conductivity masses, averaged over each edge's carriers at 300 K", "program": "The DFT code and BoltzTraP2 26.3.1", "known_error": "In our tests against HSE06 with spin–orbit coupling, r²SCAN's mean masses were 8% off for the electrons of 12 semiconductors and 13% off for the holes of nine, which were mostly too light."}, "notes": ["A carrier's mass is the harmonic mean over directions.", "The distance to the next band is the least at one k-point, among the states within 0.1 eV of the edge.", "The remaining notes are on the crystal's structure and ground state.", "The gap in r²SCAN is typically 20 to 30% too narrow, by our tests."], "caution": "The crystal's structure or ground state is in some doubt; see the notes after the results.", "values": {"electron_mass_mₑ": 0.47, "electron_masses_by_direction_mₑ": {"in the ab plane": 0.5, "along c": 0.43}, "electron_density_of_states_mass_mₑ": 0.47, "effective_density_of_conduction_states_at_300_K_per_cm3": 8e+18, "conduction_bottom_at": "Γ", "distance_to_the_next_conduction_band_eV": 1.11, "hole_mass_mₑ": 1.7, "hole_masses_by_direction_mₑ": {"in the ab plane": 1.2, "along c": 6.8}, "hole_density_of_states_mass_mₑ": 1.9, "effective_density_of_valence_states_at_300_K_per_cm3": 6.7e+19, "valence_top_at": "Γ", "distance_to_the_next_valence_band_eV": 0.2}, "structure": {"cell": {"a": 5.361, "c": 16.569}, "sites": [["Ba", "6c", 0, 0, 0.2239], ["Zn", "3a", 0, 0, 0], ["B", "6c", 0, 0, 0.4107], ["O", "18h", 0.1493, 0.8507, 0.5893]], "relaxed_in": "r²SCAN", "starting_structure": "a calculated one from the Open Quantum Materials Database"}, "ground_state": {"method": "r²SCAN", "program": "dft", "energy_above_hull_meV_per_atom": 22, "magnetic_order": "none"}, "notes_on_the_results": {"notes": ["The remaining notes are on the crystal's structure and ground state.", "The crystal lies 22 meV per atom above another structure of this formula, in space group Pca2_1."]}, "run_times": {"this_property": ["r²SCAN single point with band energies, 2 runs (11 atoms, 108 k-points): 10 s (bands at 49 k-points) and 13 s (bands at 56 k-points) on 4 vCPUs (AMD EPYC).", "r²SCAN single point with band energies, 3 runs (11 atoms, 108 k-points): from 7 s (bands at 151 k-points) to 7 s (bands at 320 k-points) on 16 vCPUs (AMD EPYC), summing to 21 s.", "BoltzTraP2, band interpolation and Boltzmann transport (11 atoms, 5 bands, 232 irreducible k-points): 6 s on 4 vCPUs (Intel Xeon).", "Together these used 7.5 vCPU-minutes."]}}